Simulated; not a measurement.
{"formula": "Sr3BiI3", "space_group": "Pm-3m", "property": "band gap", "method": {"name": "HSE06, without phonons or spin–orbit coupling, but for the values that name the coupling", "program": "dft", "known_error": "In our tests on 56 compounds of Tl, Pb or Bi, HSE06 without spin–orbit coupling missed the measured gap by 0.5 eV on average, and was usually too wide."}, "notes": ["The change that spin–orbit coupling makes to the gap is from HSE06 made self-consistent with it.", "In our tests on 16 gaps under 4 eV, HSE06 with the coupling was 0.2 eV narrower than measured on average, and it can be 1 eV narrower in an ionic crystal."], "values": {"band_gap_eV": 1.85, "gap_type": "direct", "valence_top_at": "Γ", "conduction_bottom_at": "Γ", "least_direct_gap_eV": 1.85, "band_gap_with_spin_orbit_eV": 1.34, "least_direct_gap_with_spin_orbit_eV": 1.34}, "structure": {"cell": {"a": 6.676}, "sites": [["Sr", "3c", 0, 0.5, 0.5], ["Bi", "1b", 0.5, 0.5, 0.5], ["I", "3d", 0.5, 0, 0]], "relaxed_in": "r²SCAN+rVV10", "starting_structure": "a calculated one from the Alexandria database"}, "ground_state": {"method": "r²SCAN+rVV10", "program": "dft", "energy_above_hull_meV_per_atom": 0, "band_gap_eV": 1.51, "band_gap_with_spin_orbit_eV": 1.04, "magnetic_order": "none"}, "run_times": {"this_property": ["HSE06 single point, 2 runs (7 atoms): 7 s (32 k-points) and 13 s (3×3×3 k-mesh) on 16 vCPUs.", "HSE06+SOC single point (7 atoms, 3×3×3 k-mesh): 49 s on 16 vCPUs (Intel Xeon).", "Together these used 18 vCPU-minutes."]}}